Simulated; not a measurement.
{"material": "Ni(111) on Ga₂O₃(11−20) (corundum structure)", "family": "metal films on oxides and halides", "design": {"metal": "Ni(111)", "substrate": "alpha-Ga2O3(11-20)"}, "interface": "Ni(111) on Ga₂O₃(11−20) (corundum structure)", "metal_structure": "fcc", "model": "A clean film on a clean face, at 0 K. It is strained to a common cell with at least six of its atoms to a layer, and never to a smaller one or a multiple of that, even where the two lattices match, so it usually meets the face at many different sites. The work of adhesion is the work to part them, or twice the metal's surface energy if that is less. The contact angle follows from it by the Young–Dupré equation.", "method": "r²SCAN+rVV10 with PAW at 450 eV, in the DFT code. The learned potential PET-MAD searched for the face's reconstruction and the film's placing, and DFT relaxed the lowest that it found, with the ceramic's lower half held and the film's outer layers rigid. There is no dipole correction. Each material's crystal and surface energy, and an insulator's band edges, were calculated once beforehand, and aren't among this design's timed runs.", "check_against_measurements": {"summary": "The work of adhesion was compared with published wetting, mostly read at second hand (Harding 1970, Ogino 1973, Li 1992, Gladkikh 2015, and others). Nearly all is of liquid drops, whose works were divided by 0.78, the median ratio of the liquids' measured tensions to the calculated surface energies. On 46 pairs, changes were 0.73 J/m² off, against 0.84 for predicting none, but changes of substrate alone were no better than predicting none, and Fe, Co and Ni on silica came out about 1 J/m² too low. So the least change is supported only for a change of metal. A single contact angle, fitted to all pairs, does better, at 0.60. Pairs that reacted in the laboratory were left out, though some are allowed here, such as Ti on MgO. The angle was not scored, and the height and the barrier are unchecked. Three pairs that were found later, on Y₂O₃ and BaTiO₃, were missed by 0.4 to 0.6 J/m², and leave those figures nearly as they are. Only 16 of the listed crystals were compared, so the rest are unchecked, as are films of Sb, Bi and compounds.", "properties": {"work of adhesion": {"bar": "missed, with an error in a change of 0.73 J/m² where at most 0.45 was allowed, and 73% of signs right where 80% were needed", "least_change_taken_as_resolved": "0.8 J/m²"}}, "failed": {"a work of adhesion's change between two substrates": "an error in a change of 0.68 J/m², against a bar of 0.45 and 0.60 for predicting no change"}}, "warnings": ["The pair was screened for reactions by a potential with no spin, which can miss this metal's."], "work_of_adhesion_J_per_m2": 1.55, "work_to_part_J_per_m2": 1.55, "work_to_part_before_sides_relax_J_per_m2": 2.78, "work_to_part_by_PET_MAD_J_per_m2": 1.28, "given_back_as_sides_relax_J_per_m2": {"film": 0.07, "ceramic": 1.16}, "contact_angle_degrees": 112, "metal_surface_energy_J_per_m2": 2.47, "ceramic_surface_energy_mean_of_both_faces_J_per_m2": 1.89, "first_layer_above_highest_ceramic_atom_angstrom": 1.57, "first_layer_to_nearest_ceramic_atom": {"Ni–O": {"least_angstrom": 1.92, "mean_angstrom": 2.37, "film_atoms": 15, "film_atoms_near_the_least": 8, "near_means_within_angstrom": 0.35}, "Ni–Ga": {"least_angstrom": 2.43, "mean_angstrom": 2.82, "film_atoms": 15, "film_atoms_near_the_least": 6, "near_means_within_angstrom": 0.35}}, "in_the_top_angstrom_of_a_cell_of_the_bare_face": "3 O and 4 Ga", "area_angstrom2": 77.0, "film_principal_strains": [0.0061, -0.0196], "angle_as_laid_between_film_shortest_in_plane_bond_and_face_shortest_repeat_degrees": 23.6, "k_mesh": [4, 3, 1], "electron_barrier_with_HSE06_edges_eV": 1.01, "ceramic_HSE06_gap_on_its_mesh_eV": 4.76, "barrier_range_over_the_middle_atoms_eV": 0.76, "barrier_definition": "The bulk's HSE06 conduction edge, lined up on the electrostatic potential at the slab's middle atoms, less the slab's r²SCAN+rVV10 Fermi level. The range is the span of those atoms' line-ups. That span is between single sites of a thin, relaxed slab, and isn't the mean's error. In 173 test designs the innermost atoms alone moved the mean by at most about 0.25 eV.", "bulk_HSE06_and_r2SCAN_edges_seconds_on_16_CPUs": 32, "structure_relaxed_by_PET_MAD": {"cell_angstrom": [[-7.277, 0.0, 0.0], [-0.951, -10.579, 0.0], [0.0, 0.0, 28.092]], "elements": ["O", "O", "O", "O", "O", "O", "Ga", "Ga", "Ga", "Ga", "Ga", "Ga", "Ga", "Ga", "O", "O", "O", "O", "O", "O", "O", "O", "O", "O", "O", "O", "Ga", "Ga", "Ga", "Ga", "Ga", "Ga", "Ga", "Ga", "O", "O", "O", "O", "O", "O", "O", "O", "O", "O", "O", "O", "Ga", "Ga", "Ga", "Ga", "Ga", "Ga", "Ga", "Ga", "O", "O", "O", "O", "O", "O", "O", "O", "O", "O", "O", "O", "Ga", "Ga", "Ga", "Ga", "Ga", "Ga", "Ga", "Ga", "O", "O", "O", "O", "O", "O", "Ni", "Ni", "Ni", "Ni", "Ni", "Ni", "Ni", "Ni", "Ni", "Ni", "Ni", "Ni", "Ni", "Ni", "Ni", "Ni", "Ni", "Ni", "Ni", "Ni", "Ni", "Ni", "Ni", "Ni", "Ni", "Ni", "Ni", "Ni", "Ni", "Ni", "Ni", "Ni", "Ni", "Ni", "Ni", "Ni", "Ni", "Ni", "Ni", "Ni", "Ni", "Ni", "Ni", "Ni", "Ni", "Ni", "Ni", "Ni", "Ni", "Ni", "Ni", "Ni", "Ni", "Ni", "Ni", "Ni", "Ni", "Ni", "Ni", "Ni"], "positions_angstrom": [[-3.161, -5.167, 5.504], [-3.637, -10.457, 5.504], [-4.638, -2.638, 5.604], [-5.114, -7.927, 5.604], [-7.274, -1.722, 5.5], [-7.749, -7.012, 5.5], [-3.145, -3.524, 6.456], [-3.62, -8.813, 6.456], [-1.111, -0.619, 6.34], [-1.587, -5.908, 6.34], [-4.193, -0.894, 6.15], [-4.668, -6.184, 6.15], [-6.481, -3.13, 6.355], [-6.956, -8.42, 6.355], [-2.872, -1.77, 7.215], [-3.348, -7.06, 7.215], [-1.137, -3.926, 6.819], [-1.613, -9.216, 6.819], [-5.792, -4.971, 6.999], [-6.267, -10.26, 6.999], [-5.823, -2.584, 8.026], [-6.298, -7.873, 8.026], [-0.752, -0.769, 8.222], [-1.228, -6.059, 8.222], [-3.361, -4.391, 8.183], [-3.837, -9.68, 8.183], [-6.316, -1.08, 8.942], [-6.791, -6.37, 8.942], [-5.109, -4.12, 8.854], [-5.585, -9.41, 8.854], [-1.414, -4.136, 8.789], [-1.889, -9.426, 8.789], [-2.652, -1.094, 8.963], [-3.128, -6.384, 8.963], [-4.425, -0.803, 9.644], [-4.901, -6.093, 9.644], [-6.966, -4.486, 9.644], [-7.441, -9.776, 9.644], [-2.057, -2.645, 9.865], [-2.533, -7.934, 9.865], [-2.318, -5.323, 10.483], [-1.812, -0.003, 10.52], [-4.655, -3.455, 10.668], [-5.163, -8.74, 10.753], [-6.715, -1.866, 10.671], [-7.193, -7.199, 10.705], [-2.907, -3.758, 11.376], [-3.392, -9.096, 11.536], [-1.166, -1.56, 11.401], [-1.658, -6.865, 11.386], [-4.867, -1.533, 11.39], [-5.311, -6.828, 11.32], [-6.484, -3.788, 11.429], [-7.044, -9.115, 11.388], [-3.14, -1.809, 12.154], [-3.628, -7.074, 12.148], [-1.007, -3.53, 12.043], [-1.473, -8.749, 12.244], [-5.987, -5.376, 12.267], [-6.553, -10.628, 12.324], [-5.749, -2.7, 13.036], [-6.32, -7.853, 13.521], [-0.882, -1.293, 13.312], [-1.291, -6.366, 13.263], [-3.117, -4.21, 13.326], [-3.968, -9.731, 13.252], [-6.374, -0.842, 13.834], [-6.693, -5.974, 13.894], [-4.742, -3.556, 14.387], [-4.887, -8.659, 14.525], [-1.301, -3.324, 13.867], [-1.174, -8.228, 14.097], [-2.929, -0.898, 13.827], [-3.223, -6.07, 13.732], [-5.614, -11.595, 14.681], [-4.882, -5.547, 14.601], [-7.377, -4.401, 14.776], [-8.001, -9.901, 14.924], [-2.387, -2.312, 15.055], [-3.065, -7.697, 14.673], [-9.229, -9.678, 16.552], [-10.382, -11.762, 16.618], [-8.194, -3.315, 16.737], [-9.401, -5.425, 16.679], [-10.493, -7.545, 16.556], [-11.688, -9.646, 16.625], [-12.87, -11.718, 16.546], [-10.638, -3.295, 16.471], [-11.836, -5.422, 16.514], [-12.971, -7.521, 16.608], [-6.841, -9.597, 16.502], [-7.978, -11.797, 16.694], [-13.045, -3.262, 16.61], [-7.026, -5.384, 16.529], [-8.094, -7.497, 16.578], [-8.034, -8.915, 18.591], [-9.214, -11.034, 18.61], [-6.975, -2.568, 18.652], [-8.158, -4.705, 18.646], [-9.314, -6.821, 18.612], [-10.451, -8.935, 18.569], [-11.625, -11.042, 18.594], [-9.425, -2.585, 18.622], [-10.609, -4.673, 18.572], [-11.721, -6.808, 18.57], [-12.907, -8.92, 18.581], [-6.762, -11.023, 18.602], [-11.836, -2.562, 18.57], [-13.004, -4.693, 18.579], [-6.88, -6.776, 18.571], [-6.823, -8.203, 20.591], [-7.984, -10.319, 20.591], [-5.767, -1.856, 20.591], [-6.928, -3.972, 20.591], [-8.088, -6.087, 20.591], [-9.249, -8.203, 20.591], [-10.409, -10.319, 20.591], [-8.193, -1.856, 20.591], [-9.353, -3.972, 20.591], [-10.514, -6.087, 20.591], [-11.674, -8.203, 20.591], [-12.835, -10.319, 20.591], [-10.618, -1.856, 20.591], [-11.779, -3.972, 20.591], [-12.939, -6.087, 20.591], [-9.214, -9.614, 22.592], [-10.374, -11.73, 22.592], [-8.158, -3.266, 22.592], [-9.318, -5.382, 22.592], [-10.479, -7.498, 22.592], [-11.639, -9.614, 22.592], [-12.8, -11.73, 22.592], [-10.584, -3.266, 22.592], [-11.744, -5.382, 22.592], [-12.904, -7.498, 22.592], [-6.788, -9.614, 22.592], [-7.949, -11.73, 22.592], [-13.009, -3.266, 22.592], [-6.893, -5.382, 22.592], [-8.053, -7.498, 22.592]]}, "structure_relaxed_by_DFT": {"cell_angstrom": [[-7.277, 0.0, 0.0], [-0.951, -10.579, 0.0], [0.0, 0.0, 28.092]], "elements": ["O", "O", "O", "O", "O", "O", "Ga", "Ga", "Ga", "Ga", "Ga", "Ga", "Ga", "Ga", "O", "O", "O", "O", "O", "O", "O", "O", "O", "O", "O", "O", "Ga", "Ga", "Ga", "Ga", "Ga", "Ga", "Ga", "Ga", "O", "O", "O", "O", "O", "O", "O", "O", "O", "O", "O", "O", "Ga", "Ga", "Ga", "Ga", "Ga", "Ga", "Ga", "Ga", "O", "O", "O", "O", "O", "O", "O", "O", "O", "O", "O", "O", "Ga", "Ga", "Ga", "Ga", "Ga", "Ga", "Ga", "Ga", "O", "O", "O", "O", "O", "O", "Ni", "Ni", "Ni", "Ni", "Ni", "Ni", "Ni", "Ni", "Ni", "Ni", "Ni", "Ni", "Ni", "Ni", "Ni", "Ni", "Ni", "Ni", "Ni", "Ni", "Ni", "Ni", "Ni", "Ni", "Ni", "Ni", "Ni", "Ni", "Ni", "Ni", "Ni", "Ni", "Ni", "Ni", "Ni", "Ni", "Ni", "Ni", "Ni", "Ni", "Ni", "Ni", "Ni", "Ni", "Ni", "Ni", "Ni", "Ni", "Ni", "Ni", "Ni", "Ni", "Ni", "Ni", "Ni", "Ni", "Ni", "Ni", "Ni", "Ni"], "positions_angstrom": [[-3.161, -5.167, 5.504], [-3.637, -10.457, 5.504], [-4.638, -2.638, 5.604], [-5.114, -7.927, 5.604], [-7.274, -1.722, 5.5], [-7.749, -7.012, 5.5], [-3.145, -3.524, 6.456], [-3.62, -8.813, 6.456], [-1.111, -0.619, 6.34], [-1.587, -5.908, 6.34], [-4.193, -0.894, 6.15], [-4.668, -6.184, 6.15], [-6.481, -3.13, 6.355], [-6.956, -8.42, 6.355], [-2.872, -1.77, 7.215], [-3.348, -7.06, 7.215], [-1.137, -3.926, 6.819], [-1.613, -9.216, 6.819], [-5.792, -4.971, 6.999], [-6.267, -10.26, 6.999], [-5.823, -2.584, 8.026], [-6.298, -7.873, 8.026], [-0.752, -0.769, 8.222], [-1.228, -6.059, 8.222], [-3.361, -4.391, 8.183], [-3.837, -9.68, 8.183], [-6.316, -1.08, 8.942], [-6.791, -6.37, 8.942], [-5.109, -4.12, 8.854], [-5.585, -9.41, 8.854], [-1.414, -4.136, 8.789], [-1.889, -9.426, 8.789], [-2.652, -1.094, 8.963], [-3.128, -6.384, 8.963], [-4.425, -0.803, 9.644], [-4.901, -6.093, 9.644], [-6.966, -4.486, 9.644], [-7.441, -9.776, 9.644], [-2.057, -2.645, 9.865], [-2.533, -7.934, 9.865], [-2.302, -5.301, 10.439], [-1.808, 0.002, 10.473], [-4.658, -3.452, 10.638], [-5.149, -8.738, 10.692], [-6.724, -1.872, 10.64], [-7.204, -7.184, 10.668], [-2.918, -3.754, 11.364], [-3.385, -9.081, 11.486], [-1.162, -1.545, 11.391], [-1.654, -6.842, 11.381], [-4.874, -1.535, 11.39], [-5.338, -6.839, 11.37], [-6.491, -3.771, 11.424], [-7.015, -9.07, 11.415], [-3.133, -1.807, 12.105], [-3.593, -7.031, 12.077], [-1.017, -3.522, 12.018], [-1.482, -8.737, 12.208], [-6.013, -5.342, 12.255], [-6.568, -10.623, 12.273], [-5.73, -2.665, 12.98], [-6.147, -7.816, 13.218], [-0.88, -1.266, 13.269], [-1.294, -6.37, 13.247], [-3.146, -4.214, 13.282], [-3.936, -9.738, 13.177], [-6.366, -0.814, 13.8], [-6.723, -6.019, 13.868], [-4.815, -3.575, 14.378], [-4.916, -8.682, 14.431], [-1.33, -3.341, 13.834], [-1.339, -8.245, 14.088], [-2.921, -0.898, 13.776], [-3.275, -6.06, 13.688], [-5.592, -11.485, 14.612], [-4.916, -5.569, 14.573], [-7.372, -4.376, 14.732], [-7.996, -9.88, 14.846], [-2.4, -2.315, 14.997], [-3.136, -7.686, 14.602], [-9.206, -9.671, 16.532], [-10.361, -11.766, 16.592], [-8.139, -3.308, 16.683], [-9.364, -5.405, 16.647], [-10.46, -7.529, 16.549], [-11.668, -9.623, 16.622], [-12.839, -11.715, 16.522], [-10.602, -3.286, 16.468], [-11.792, -5.408, 16.512], [-12.948, -7.528, 16.581], [-6.801, -9.59, 16.45], [-7.956, -11.776, 16.67], [-13.009, -3.244, 16.608], [-6.976, -5.376, 16.534], [-8.056, -7.472, 16.531], [-8.014, -8.902, 18.557], [-9.185, -11.024, 18.586], [-6.952, -2.554, 18.618], [-8.134, -4.693, 18.624], [-9.282, -6.804, 18.584], [-10.431, -8.924, 18.561], [-11.6, -11.027, 18.573], [-9.399, -2.573, 18.593], [-10.572, -4.673, 18.526], [-11.711, -6.803, 18.557], [-12.88, -8.914, 18.573], [-6.745, -11.01, 18.579], [-11.812, -2.562, 18.566], [-12.981, -4.682, 18.575], [-6.85, -6.783, 18.552], [-6.808, -8.197, 20.584], [-7.968, -10.313, 20.584], [-5.752, -1.849, 20.584], [-6.913, -3.965, 20.584], [-8.073, -6.081, 20.584], [-9.234, -8.197, 20.584], [-10.394, -10.313, 20.584], [-8.178, -1.849, 20.584], [-9.338, -3.965, 20.584], [-10.499, -6.081, 20.584], [-11.659, -8.197, 20.584], [-12.82, -10.313, 20.584], [-10.603, -1.849, 20.584], [-11.764, -3.965, 20.584], [-12.924, -6.081, 20.584], [-9.199, -9.607, 22.585], [-10.359, -11.723, 22.585], [-8.143, -3.26, 22.585], [-9.303, -5.376, 22.585], [-10.464, -7.492, 22.585], [-11.624, -9.607, 22.585], [-12.785, -11.723, 22.585], [-10.568, -3.26, 22.585], [-11.729, -5.376, 22.585], [-12.89, -7.492, 22.585], [-6.773, -9.607, 22.585], [-7.934, -11.723, 22.585], [-12.994, -3.26, 22.585], [-6.878, -5.376, 22.585], [-8.038, -7.492, 22.585]]}, "run_times": ["search of a film's placings with PET-MAD (140 atoms): 141 s on 16 vCPUs (AMD EPYC).", "r²SCAN+rVV10 relaxation of a slab (140 atoms): 1,165 s on 60 vCPUs (Intel Xeon).", "r²SCAN+rVV10 relaxation of a slab, 4 runs (60 to 80 atoms): 99 to 826 s each on 16 vCPUs (AMD EPYC, Intel Xeon).", "r²SCAN+rVV10 levels of a slab (140 atoms): 197 s on 60 vCPUs (AMD EPYC)."]}